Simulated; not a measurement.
{"formula": "Pb3Zr2TiO9", "space_group": "P3m1", "property": "relaxed structure and formation energy", "method": {"name": "r²SCAN", "program": "dft", "known_error": "On oxides and halides in our tests, it missed measured formation enthalpies by 0.07 eV per atom and volumes by 1% on average. Its competing phases and elements may have used one too. Put on one zero, their energies agreed within 0.13 meV per atom in nine of ten, but about one magnetic run in fifty ended in another state."}, "notes": ["A learned potential took the relaxation's first steps, and DFT finished it. No distortion of lower symmetry was looked for, except any that an order of spins or orbitals brings, so the crystal may be unstable against one.", "The values with spin–orbit coupling rest on a further run, with no atom moved. All the others leave it out. In our tests on four compounds of Pb, formation energies lay 0.12 eV per atom below measured enthalpies on average without the coupling, and 0.03 below with it.", "The hull is built from a list of measured and predicted phases of these elements, in the same method. Most of those were relaxed by a learned potential and then loosely by DFT, which in a few left the potential's cell as it was.", "In our tests the cohesive energies of 22 transition metals missed by 0.4 eV per atom on average, and a compound carries its elements' errors in proportion.", "Without spin–orbit coupling, which lowers free atoms of Tl, Pb, Bi and Po, the cohesive energy is too high.", "A label such as Pb1 counts that element's sites, in the structure's order.", "The formation energy is relative to fcc Pb, ω-Zr (lower in r²SCAN than its usual form), ω-Ti (lower in r²SCAN than its usual form) and O₂ molecules.", "The relaxed crystal is itself among the listed phases, one from the Materials Project.", "In a wide-gap oxide of Ti, V, Nb, Ta, Mo or W, the gap in r²SCAN is typically 0 to 15% below the measured edge of absorption, by our tests.", "With spin–orbit coupling a gap in r²SCAN is usually too narrow, so it needn't be nearer the real one than the gap without."], "values": {"formation_energy_eV_per_atom": -2.641, "energy_above_hull_meV_per_atom": 36, "cohesive_energy_eV_per_atom": 5.98, "band_gap_eV": 3.21, "gap_is_direct": false, "least_direct_gap_eV": 3.29, "density_g_per_cm3": 7.92, "volume_Å3_per_atom": 13.93, "magnetic_order": "none", "formation_energy_with_spin_orbit_eV_per_atom": -2.579, "band_gap_with_spin_orbit_eV": 3.1, "least_direct_gap_with_spin_orbit_eV": 3.1, "dimensions_of_bonding": 3, "is_polar": true, "nearest_neighbours_Å": {"Ti–O": 1.89, "Zr–O": 2.01, "Pb–O": 2.41}, "neighbours": {"Pb1, Pb2 and Pb3": "9 O (3 at 2.41 to 2.47 and 6 at 2.93 to 2.96 Å) [more O from 3.38 Å]", "Zr1 and Zr2": "6 O at 2.01 to 2.21 Å [ZrO₆ octahedron, uneven bonds, angles 79 to 99°]", "Ti": "6 O (3 at 1.89 and 3 at 2.10 Å) [TiO₆ octahedron, uneven bonds, angles 80 to 100°]", "O1": "2 Zr at 2.01 and 2.18 Å (167° apart) and 3 Pb (1 at 2.46 and 2 at 2.96 Å)", "O2 and O3": "1 Ti at 1.89 to 2.10 Å, 1 Zr at 2.03 to 2.21 Å and 3 Pb (1 at 2.41 to 2.47 and 2 at 2.93 to 2.95 Å)"}, "shortest_distances_of_other_pairs_Å": {"Pb–Ti": 3.23, "Pb–Zr": 3.27}, "lowest_mixture_of_other_formulas": [{"formula": "ZrO2", "space_group": "P2_1/c", "share_of_atoms": 0.4, "formation_energy_eV_per_atom": -3.742, "structure_is_from": "the Materials Project"}, {"formula": "PbTiO3", "space_group": "P4mm", "share_of_atoms": 0.333, "formation_energy_eV_per_atom": -2.544, "structure_is_from": "the Materials Project"}, {"formula": "PbO", "space_group": "P4/nmm", "share_of_atoms": 0.267, "formation_energy_eV_per_atom": -1.248, "structure_is_from": "the Materials Project"}], "energy_above_that_mixture_meV_per_atom": 36}, "structure": {"cell": {"a": 5.787, "c": 7.201}, "sites": [["Pb", "1a", 0, 0, 0], ["Pb", "1b", "1/3", "2/3", 0.3345], ["Pb", "1c", "2/3", "1/3", 0.6543], ["Zr", "1a", 0, 0, 0.535], ["Zr", "1b", "1/3", "2/3", 0.88], ["Ti", "1c", "2/3", "1/3", 0.2056], ["O", "3d", 0.1593, 0.8407, 0.7409], ["O", "3d", 0.4997, 0.5003, 0.0823], ["O", "3d", 0.8225, 0.1775, 0.3996]], "relaxed_in": "r²SCAN", "before_relaxation": {"source": "a calculated one from the Materials Project", "space_group": "P3m1", "cell": {"a": 5.853, "c": 7.291}, "sites": [["Pb", "1a", 0, 0, 0], ["Pb", "1b", "1/3", "2/3", 0.3333], ["Pb", "1c", "2/3", "1/3", 0.6511], ["Zr", "1a", 0, 0, 0.5336], ["Zr", "1b", "1/3", "2/3", 0.8781], ["Ti", "1c", "2/3", "1/3", 0.2027], ["O", "3d", 0.1593, 0.8407, 0.7393], ["O", "3d", 0.5004, 0.4996, 0.0808], ["O", "3d", 0.8228, 0.1772, 0.3972]]}}, "notes_on_the_results": {"notes": ["Through its 9 O, Pb1 shares faces with 4 Zr, edges with 6 Pb and 3 Ti, and corners with 6 Pb. Through its 9 O, Pb2 shares faces with 1 Zr and 3 Ti, edges with 6 Pb and 3 Zr, and corners with 6 Pb. Through its 9 O, Pb3 shares faces with 3 Zr and 1 Ti, edges with 6 Pb and 3 Zr, and corners with 6 Pb. Through its 6 O, each Zr shares faces with 4 Pb, edges with 3 Pb, and corners with 3 Zr (Zr–O–Zr 167°) and 3 Ti. Through its 6 O, Ti shares faces with 4 Pb, edges with 3 Pb, and corners with 6 Zr.", "Another structure of this formula, one from the Materials Project in space group Cm, lies 9 meV per atom below the crystal. That structure has a formation energy of −2.650 eV per atom and 14.0 Å³ per atom, and is listed with 15 atoms in its primitive cell. On its own mesh of k-points, that structure's gap is 3.2 eV in r²SCAN.", "No moments survive from a start with parallel spins.", "The band gap is indirect, from L to Γ. The least direct gap lies at L."]}, "run_times": {"relaxation_and_ground_state": ["The learned potential PET-MAD, first guess at the structure, which DFT may not use (15 atoms): 14 s on 4 vCPUs (AMD EPYC).", "r²SCAN single point, 3 runs (15 atoms): from 7 s (36 k-points) to 12 s (4×4×4 k-mesh, spin-polarised) on 4 vCPUs, summing to 30 s.", "r²SCAN relaxation (15 atoms, 4×4×4 k-mesh, 5 steps): 19 s on 4 vCPUs (Intel Xeon Platinum 8375C).", "r²SCAN single point with band energies, 2 runs (15 atoms, 4×4×4 k-mesh): 12 s (bands at 39 k-points) and 16 s (bands at 9 k-points) on 4 vCPUs (Intel Xeon).", "r²SCAN+SOC single point with band energies, 2 runs (15 atoms, 36 k-points): 31 s (bands at 9 k-points) and 75 s (with a search for the band edges over many further k-points) on 4 vCPUs (Intel Xeon).", "Together these used 13 vCPU-minutes."]}}